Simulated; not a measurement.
{"formula": "Ni4Pt5", "space_group": "I4/mmm", "property": "magnetocrystalline anisotropy and orbital moments", "method": {"name": "r²SCAN with spin–orbit coupling, in the projected form, by second variation, summed by tetrahedra, without the spins' canting", "program": "dft", "known_error": "On 20 ferromagnetic metals in our tests, given their measured structures and orders, it had the measured easy direction for 16 and the anisotropy constant within a factor of two for 10, but another order can reverse its sign. r²SCAN has no unique form for spins that can tilt. On 60 random magnets with small cells, in the DFT code but with smearing, older PAW data and coarser k-meshes, the spin–orbit part in its multicollinear form, which we trust less, differed from the projected form's by a median of 21%, and had the other sign for 6."}, "notes": ["With so heavy an element, second variation can be a third off a self-consistent result.", "The anisotropy is for 0 K, and includes the dipolar energy. We haven't tested the orbital moments against measurements.", "An element's sites are numbered as they come in the structure.", "The remaining notes are on the crystal's structure and ground state.", "r²SCAN can give a metal moments that are too large, or that the real one lacks, and can choose the wrong order."], "structure": {"cell": {"a": 8.08, "c": 3.707}, "sites": [["Ni", "8h", 0.3325, 0.3325, 0], ["Pt", "2a", 0, 0, 0], ["Pt", "8i", 0.3255, 0, 0]], "relaxed_in": "r²SCAN", "starting_structure": "a calculated one from the Alexandria database"}, "values": {"anisotropy_constant_MJ_per_m3": -3.67, "anisotropy_energy_meV_per_magnetic_atom": -0.69, "easy_plane_at_right_angles_to": "c", "direction_is_clear_of_the_k_point_error": true, "field_that_turns_it_out_of_the_plane_T": 17, "spin_magnetisation_T": 0.54, "orbital_moments_μB": {"spins along c": {"Ni": 0.014, "Pt1": 0.113, "Pt2": 0.106}, "spins along a": {"Ni": -0.001, "Pt1": 0.16, "Pt2": 0.107}}}, "ground_state": {"method": "r²SCAN", "program": "dft", "energy_above_hull_meV_per_atom": 41, "magnetic_order": "ferromagnetic"}, "notes_on_the_results": {"notes": ["Spin–orbit coupling is added to the collinear state by second variation. In r²SCAN the spin moments within atomic spheres are Ni 1.00, Pt1 0.43, Pt2 0.37 μB. The magnetic atoms are taken to be those of Ni.", "The spins lie in the plane at right angles to c. Along c they cost 0.69 meV per magnetic atom more, so K = −3.67 MJ/m³, to within about 0.22 from the k-points and how they are summed.", "In meV per magnetic atom, the energy along a less that along c is made of −0.66 from spin–orbit coupling in second variation with smearing, −0.03 from removing the smearing and +0.00 from the dipolar fields between the atoms (without a sample's shape). Half the change in each element's spin–orbit energy is Ni +0.49, Pt −0.93. That splits what two elements cause together equally between them, and would add up to the first part if second order were exact. Here the shares add up to −0.44, which is far from it, so they are at best a rough guide to which element causes the anisotropy.", "Orbital moments are means over a site's atoms, projected on orthogonalised (Löwdin) atomic orbitals, in second variation, and positive where parallel to the atom's spin.", "As a magnet it has no easy axis, and so no magnetic hardness.", "The dipolar part is summed over the spin density of the run without spin–orbit coupling. It leaves out each atom's field on itself, taking an atom to be all the points that lie nearest to it.", "In its projected form, r²SCAN sees the spin density only along the direction that is being tested, so a tilt of the spins away from that direction has no exchange field. Symmetry lets the spins cant when they lie along some of these directions. The projected form leaves out the energy of that canting, which can exceed the whole anisotropy, and reverse its sign.", "The finest k-mesh has 9,720 points. The directions' energies are summed on it by tetrahedra, which have no smearing but converge more slowly with the k-mesh. The density, the spin and orbital moments and the elements' shares have a Gaussian smearing of 0.1 eV. The PAW data and the cutoff, of 627 eV, are the defaults of the DFT code."]}, "run_times": {"this_property": ["r²SCAN single point (9 atoms, 360 k-points, spin-polarised): 19 s on 4 vCPUs (Intel Xeon).", "NumPy and SciPy, dipolar sum over the spin density: 4 s on 4 vCPUs (Intel Xeon).", "r²SCAN single point with force-theorem magnetic anisotropy, continued from the converged state, 2 runs (9 atoms, 360 k-points, spin-polarised): 3.5 min (2,880-point k-mesh for the non-self-consistent bands) and 8.0 min (9,720-point k-mesh for the non-self-consistent bands) on 4 vCPUs (Intel Xeon).", "Together these used 47 vCPU-minutes."]}}